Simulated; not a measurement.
{"formula": "Fe4Rh3", "space_group": "I4/mmm", "property": "orbital make-up of the electronic states", "method": {"name": "r²SCAN, with Löwdin's projections of the states", "program": "our DFT code", "known_error": "In our tests on 61 crystals, our DFT code and VASP agreed within 0.05 eV on a centre and 1 point on a share nine times in ten, but another choice of orbitals often changes a share by 10 to 60% of itself, and typically moves a centre by 0.1 eV, or by 0.3 for an early metal's d and 0.7 for a metal's p."}, "notes": ["Our DFT code projects the states on free atoms' orbitals, made orthogonal by Löwdin's method, and our own script averages over energy, so counts and shares are approximate.", "A shell's centre is the mean energy of the middle 80% of its filled states, over all its element's atoms, and its marks are the means around their 10% and 90% points. Its count includes its share of the bonds, so a formally empty shell has one too.", "Energies are from the Fermi level, and states are counted down to −12 eV. A shell may have gaps between its marks, so its centre is a mean and needn't be a level. Weight in a distant band can pull a mark far out, and the centre too.", "Densities of states are of both spins, and are converged to about 5%, except beside narrow peaks and in dips. Those at the Fermi level are averaged over about 0.1 eV, so beside a steep edge they take in its tail.", "The rest of the states lies in shells that aren't named, such as most elements' outer s, or in no orbital, as between the atoms. Most metals' empty p shells aren't projected on, so their neighbours' counts and shares take in part of that weight.", "The remaining notes are on the crystal's structure and ground state.", "r²SCAN puts the magnetic metals Cr, Fe and Co too low in energy beside many of their compounds, so one that has been made can seem unstable, most of all where that element is among its competing phases.", "r²SCAN can give a metal moments that are too large, or that the real one lacks, and can choose the wrong order."], "caution": "The crystal's structure or ground state is in some doubt; see the notes after the results.", "values": {"filled_shells": {"Fe 3d": {"electrons_per_atom": 6.6, "centre_eV": -3.21, "lower_mark_eV": -5.2, "upper_mark_eV": -1.2}, "Rh 4d": {"electrons_per_atom": 8.3, "centre_eV": -2.91, "lower_mark_eV": -5.1, "upper_mark_eV": -0.9}}, "states_at_the_fermi_level_per_eV_per_atom": 0.55, "mean_states_per_eV_per_atom_in_ranges_from_the_fermi_level": {"−1.5 to 0 eV": 0.99, "−0.3 to 0 eV": 0.54, "0 to 0.3 eV": 0.57, "0 to 1.5 eV": 0.81}, "shares_at_the_fermi_level_percent": {"Fe 3d": 45, "Rh 4d": 38, "the rest": 18}, "states_at_the_fermi_level_per_eV_per_atom_of_its_element": {"Fe 3d": 0.43, "Rh 4d": 0.48}}, "structure": {"cell": {"a": 2.913, "c": 21.582}, "sites": [["Fe", "4e", 0, 0, 0.1391], ["Fe", "4e", 0, 0, 0.4286], ["Rh", "2a", 0, 0, 0], ["Rh", "4e", 0, 0, 0.2928]], "relaxed_in": "r²SCAN", "starting_structure": "a calculated one from the Alexandria database"}, "ground_state": {"method": "r²SCAN", "program": "our DFT code", "energy_above_hull_meV_per_atom": 82, "magnetic_order": "ferromagnetic"}, "notes_on_the_results": {"notes": ["Within 1.5 eV of the Fermi level the density of states, per eV and atom and averaged over about 0.1 eV, is highest (1.57) at −1.15 eV. Within 1.5 eV of the Fermi level it is lowest (0.53) at −0.20 eV.", "The remaining notes are on the crystal's structure and ground state.", "The ground state leaves out spin–orbit coupling, which is strong on Rh, and can change or remove the moments, and with them the order and any gap."]}, "run_times": {"this_property": ["Our DFT code, r²SCAN single point with density of states (7 atoms, 12×12×12 k-mesh, 23×23×23 k-mesh for the density of states, spin-polarised): 91 s on 16 vCPUs (Intel Xeon)."]}}